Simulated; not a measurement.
{"formula": "Ba6RhIn2", "space_group": "P2_1/c", "property": "relaxed structure and formation energy", "method": {"name": "r²SCAN", "program": "dft", "known_error": "On alloys and other crystals with few anions or none in our tests, it missed measured formation enthalpies by 0.05 eV per atom and volumes by 1.5% on average. Its competing phases and elements may have used any of our builds. Put on one zero, their energies agreed within 0.13 meV per atom in nine of ten, but about one magnetic run in fifty ended in another state."}, "notes": ["The hull is built from a list of measured and predicted phases of these elements, in the same method. Most of those were relaxed by a learned potential and then loosely by DFT, which in a few left the potential's cell as it was.", "In our tests the cohesive energies of 22 transition metals missed by 0.4 eV per atom on average, and a compound carries its elements' errors in proportion.", "The states at the Fermi level are averaged over about 0.1 eV.", "A label such as Ba1 counts that element's sites, in the structure's order.", "The formation energy is relative to bcc Ba, fcc Rh and tetragonal In.", "Our list of phases has no other structure of this formula, so none was compared.", "r²SCAN can give a metal moments that are too large, or that the real one lacks, and can choose the wrong order."], "structure": {"cell": {"a": 8.119, "b": 8.847, "c": 14.216, "beta": 124.77}, "sites": [["Ba", "4e", 0.1508, 0.0231, 0.2469], ["Ba", "4e", 0.2269, 0.7007, 0.0508], ["Ba", "4e", 0.3555, 0.1773, 0.0492], ["Rh", "2a", 0, 0, 0], ["In", "4e", 0.2759, 0.0867, 0.7487]], "relaxed_in": "r²SCAN", "before_relaxation": {"source": "a calculated one from the Alexandria database", "space_group": "P2_1/c", "cell": {"a": 8.1, "b": 9.224, "c": 13.918, "beta": 124.54}, "sites": [["Ba", "4e", 0.144, 0.0251, 0.2525], ["Ba", "4e", 0.2184, 0.702, 0.0567], ["Ba", "4e", 0.3687, 0.1646, 0.0543], ["Rh", "2a", 0, 0, 0], ["In", "4e", 0.2814, 0.1064, 0.7459]]}}, "values": {"formation_energy_eV_per_atom": -0.356, "energy_above_hull_meV_per_atom": 18, "cohesive_energy_eV_per_atom": 2.85, "band_gap_eV": 0.0, "states_at_fermi_level_per_eV_per_atom": 0.46, "unenhanced_sommerfeld_coefficient_mJ_per_K2_per_mol_of_atoms": 1.07, "density_g_per_cm3": 4.58, "volume_Å3_per_atom": 46.6, "magnetic_order": "ferromagnetic", "kind_of_order_is_decided_in_this_method": true, "net_moment_μB_per_formula_unit": 2.95, "dimensions_of_bonding": 3, "is_polar": false, "nearest_neighbours_Å": {"Ba–Rh": 2.99, "Ba–In": 3.59}, "neighbours": {"Ba1": "1 Rh at 2.99 Å and 2 In at 3.59 and 3.63 Å", "Ba2": "1 Rh at 3.07 Å and 3 In (1 at 3.64, 1 at 3.85 and 1 at 4.00 Å)", "Ba3": "1 Rh at 3.00 Å and 3 In (1 at 3.59, 1 at 3.86 and 1 at 4.02 Å)", "Rh": "6 Ba (2 at 2.99, 2 at 3.00 and 2 at 3.07 Å) [octahedron]", "In": "8 Ba at 3.59 to 4.02 Å"}, "lowest_mixture_of_other_formulas": [{"formula": "Ba3Rh", "space_group": "C2/m", "share_of_atoms": 0.444, "formation_energy_eV_per_atom": -0.224, "structure_is_by_analogy": true}, {"formula": "BaIn", "space_group": "Cmcm", "share_of_atoms": 0.301, "formation_energy_eV_per_atom": -0.579, "structure_is_from": "the Materials Project"}, {"formula": "Ba28In11", "space_group": "Imm2", "share_of_atoms": 0.255, "formation_energy_eV_per_atom": -0.395, "structure_is_by_analogy": true}], "energy_above_that_mixture_meV_per_atom": 18}, "notes_on_the_results": {"notes": ["DFT reaches this structure both by itself and after a learned potential has taken the relaxation's first steps. No distortion of lower symmetry was looked for, except any that an order of spins or orbitals brings, so the crystal may be unstable against one."]}, "run_times": {"relaxation_and_ground_state": ["The learned potential PET-MAD, first guess at the structure, which DFT may not use (18 atoms): 14 s on 4 vCPUs (AMD EPYC).", "r²SCAN single point, 2 runs (18 atoms, 12 k-points, spin-polarised): 57 to 58 s each on 4 vCPUs (Intel Xeon).", "r²SCAN single point, 15 runs (light settings): from 14 s (18 atoms, 60 k-points) to 3.4 min (36 atoms, 32 k-points, spin-polarised) on 16 vCPUs, summing to 25 min.", "r²SCAN relaxation, 5 runs (spin-polarised): from 40 s (18 atoms, 24 k-points, 4 steps) to 7.0 min (36 atoms, 60 k-points, 5 steps) on 16 vCPUs (AMD EPYC), summing to 13 min.", "r²SCAN single point with band energies, 2 runs (18 atoms, 120 k-points, spin-polarised): 81 s (bands at 6 k-points) and 2.3 min (bands at 102 k-points) on 16 vCPUs (AMD EPYC).", "Together these used 11 vCPU-hours."]}}